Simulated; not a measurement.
{"formula": "RbInTe2", "space_group": "I4/mcm", "property": "orbital make-up of the electronic states", "method": {"name": "r²SCAN+rVV10, with Löwdin's projections of the states", "program": "our DFT code", "known_error": "In our tests on 61 crystals, our DFT code and VASP agreed within 0.05 eV on a centre and 1 point on a share nine times in ten, but another choice of orbitals often changes a share by 10 to 60% of itself, and typically moves a centre by 0.1 eV, or by 0.3 for an early metal's d and 0.7 for a metal's p."}, "notes": ["Our DFT code projects the states on free atoms' orbitals, made orthogonal by Löwdin's method, and our own script averages over energy, so counts and shares are approximate.", "A shell's centre is the mean energy of the middle 80% of its filled states, over all its element's atoms, and its marks are the means around their 10% and 90% points. Its count includes its share of the bonds, so a formally empty shell has one too.", "Energies are from the valence-band top, and states are counted down to −17 eV. A shell may have gaps between its marks, so its centre is a mean and needn't be a level. Weight in a distant band can pull a mark far out, and the centre too.", "The shares of the highest filled and the lowest empty state are means over any states that are degenerate with them. Those within 0.3 eV can differ, since a flatter band nearby can outweigh that state.", "The rest of the states lies in shells that aren't named, such as most elements' outer s, or in no orbital, as between the atoms. Most metals' empty p shells aren't projected on, so their neighbours' counts and shares take in part of that weight.", "These states are calculated without spin–orbit coupling, which would split In 5p, Rb 4p and Te 5p.", "The remaining notes are on the crystal's structure and ground state.", "The gap in r²SCAN+rVV10 is typically 20 to 30% too narrow, by our tests.", "With spin–orbit coupling a gap in r²SCAN+rVV10 is usually too narrow, so it needn't be nearer the real one than the gap without."], "values": {"filled_shells": {"Rb 4p": {"electrons_per_atom": 6.0, "centre_eV": -10.92, "lower_mark_eV": -11.3, "upper_mark_eV": -10.4}, "In 5s": {"electrons_per_atom": 1.1, "centre_eV": -5.33, "lower_mark_eV": -10.7, "upper_mark_eV": -3.8}, "In 5p": {"electrons_per_atom": 1.7, "centre_eV": null, "lower_mark_eV": null, "upper_mark_eV": -1.1}, "Te 5s": {"electrons_per_atom": 1.7, "centre_eV": -10.13, "lower_mark_eV": -11.1, "upper_mark_eV": -7.2}, "Te 5p": {"electrons_per_atom": 4.6, "centre_eV": -1.44, "lower_mark_eV": -3.8, "upper_mark_eV": -0.5}}, "shares_within_0.3_eV_of_the_valence_band_top_percent": {"Te 5p": 96, "In 5p": 2, "Te 5s": 1, "the rest": 2}, "shares_within_0.3_eV_of_the_conduction_band_bottom_percent": {"In 5s": 45, "Te 5p": 43, "In 5p": 2, "Te 5s": 1, "the rest": 9}, "shares_of_the_highest_filled_state_percent": {"Te 5p": 97, "In 5p": 1, "the rest": 2}, "shares_of_the_lowest_empty_state_percent": {"In 5s": 49, "Te 5p": 42, "the rest": 10}}, "structure": {"cell": {"a": 8.817, "c": 7.39}, "sites": [["Rb", "4a", 0, 0, 0.25], ["In", "4b", 0, 0.5, 0.25], ["Te", "8h", 0.1717, 0.6717, 0]], "relaxed_in": "r²SCAN+rVV10", "starting_structure": "a calculated one from the Materials Project"}, "ground_state": {"method": "r²SCAN+rVV10", "program": "our DFT code", "energy_above_hull_meV_per_atom": 0, "magnetic_order": "none"}, "notes_on_the_results": {"notes": ["Part of In 5p lies far down, among the s bands, which pull its lower mark down to −10.4 eV, and can pull its centre too, which comes out at −4.02 eV, so neither is given as a value.", "The highest energy at which Rb 4p holds most of the states is −10.57 eV, with no empty range between that and the next filled states."]}, "run_times": {"this_property": ["Our DFT code, r²SCAN+rVV10 single point with density of states (8 atoms, 5×5×5 k-mesh, 10×10×10 k-mesh for the density of states): 19 s on 16 vCPUs (AMD EPYC)."]}}